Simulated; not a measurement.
{"formula": "Pu2SiO5", "space_group": "C2/c", "property": "Bader charges", "method": {"name": "r²SCAN+U (U = 1 eV on Pu), with Bader's analysis of the density", "program": "our DFT code", "known_error": "In our tests on over 100 crystals, our DFT code's and VASP's mean charges of an element differed by 0.01 e in the median, and by about 0.3 e at most, in perchlorates, where our DFT code's match a calculation with all the electrons."}, "notes": ["Sites are numbered by element in the order of the structure's list, and are given only where an element's atoms differ by 0.05 e or more.", "A Bader charge is not an oxidation state: in a salt it's usually smaller, and in an alloy it also counts how the atoms share the space.", "Our own script averages the atoms' charges, and gives any maximum of the density on a bond between two like atoms of a non-metal or metalloid to those atoms.", "The values leave out spin–orbit coupling.", "The remaining notes are on the crystal's structure and ground state.", "With spin–orbit coupling a gap in r²SCAN+U is usually too narrow, so it needn't be nearer the real one than the gap without.", "r²SCAN+U can choose the wrong magnetic order, or give one to a crystal that really has none."], "caution": "The crystal's structure or ground state is in some doubt; see the notes after the results.", "structure": {"cell": {"a": 14.708, "b": 7.058, "c": 10.894, "beta": 121.87}, "sites": [["Pu", "8f", 0.0372, 0.2486, 0.4729], ["Pu", "8f", 0.1496, 0.0988, 0.8423], ["Si", "8f", 0.1803, 0.4171, 0.3047], ["O", "8f", 0.0123, 0.082, 0.8888], ["O", "8f", 0.0989, 0.4863, 0.1379], ["O", "8f", 0.1223, 0.2309, 0.3245], ["O", "8f", 0.1936, 0.4199, 0.9193], ["O", "8f", 0.2029, 0.1365, 0.6673]], "relaxed_in": "r²SCAN+U (U = 1 eV on Pu)", "starting_structure": "a guess, made by putting other elements into another crystal's structure, and relaxing or resizing it with learned potentials"}, "values": {"mean_charges_e": {"Pu": 2.17, "Si": 3.31, "O": -1.53}, "charges_of_unlike_sites_e": {"O1": -1.35, "O2": -1.57, "O3": -1.57, "O4": -1.57, "O5": -1.57}, "mean_basin_volumes_Å3": {"Pu": 19.0, "Si": 2.8, "O": 15.8}}, "ground_state": {"method": "r²SCAN+U", "program": "our DFT code", "energy_above_hull_meV_per_atom": 0, "magnetic_order": "antiferromagnetic"}, "notes_on_the_results": {"notes": ["The remaining notes are on the crystal's structure and ground state.", "The ground state's moments on plutonium are the spins alone, without the orbital moments that spin–orbit coupling brings. The real moments on plutonium, and their order, may be quite different, or they may vanish.", "The ground state's band edges weren't searched for again with spin–orbit coupling, so its gap with that may be too wide."]}, "run_times": {"this_property": ["Our DFT code, r²SCAN+U single point with Bader charges (32 atoms, 100 k-points, spin-polarised): 2.5 min on 16 vCPUs (AMD EPYC)."]}}